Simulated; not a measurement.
{"formula": "Ca2Ru2CAs2", "space_group": "C2/m", "property": "relaxed structure and formation energy", "method": {"name": "r²SCAN", "program": "dft", "known_error": "On compounds other than oxides and halides in our tests, it missed measured formation enthalpies by 0.06 eV per atom and volumes by 1.6% on average. Its competing phases and elements may have used any of our builds. Put on one zero, their energies agreed within 0.13 meV per atom in nine of ten, but about one magnetic run in fifty ended in another state."}, "notes": ["A learned potential took the relaxation's first steps, and DFT finished it. No distortion of lower symmetry was looked for, except any that an order of spins or orbitals brings, so the crystal may be unstable against one.", "The hull is built from a list of measured and predicted phases of these elements, in the same method. Most of those were relaxed by a learned potential and then loosely by DFT, which in a few left the potential's cell as it was.", "In our tests the cohesive energies of 22 transition metals missed by 0.4 eV per atom on average, and a compound carries its elements' errors in proportion.", "The states at the Fermi level are averaged over about 0.1 eV.", "Our list of phases has no other structure of this formula, so none was compared."], "values": {"formation_energy_eV_per_atom": -0.716, "energy_above_hull_meV_per_atom": 44, "cohesive_energy_eV_per_atom": 5.02, "band_gap_eV": 0.0, "states_at_fermi_level_per_eV_per_atom": 0.47, "unenhanced_sommerfeld_coefficient_mJ_per_K2_per_mol_of_atoms": 1.11, "density_g_per_cm3": 5.75, "volume_Å3_per_atom": 18.34, "magnetic_order": "none", "dimensions_of_bonding": 3, "is_polar": false, "nearest_neighbours_Å": {"Ru–C": 1.85, "Ru–As": 2.44, "Ca–C": 2.69}, "neighbours": {"Ca": "2 C at 2.69 Å (97° apart), 5 As (1 at 2.99, 2 at 3.11 and 2 at 3.29 Å) and 2 Ru at 3.19 Å [1 more As at 3.90 Å]", "Ru": "1 C at 1.85 Å, 3 As (1 at 2.44 and 2 at 2.46 Å) and 2 Ru at 2.94 Å [RuCAs₃ tetrahedron, angles 106 to 112°]", "C": "2 Ru at 1.85 Å (180° apart) and 4 Ca at 2.69 Å", "As": "3 Ru (1 at 2.44 and 2 at 2.46 Å) and 5 Ca (1 at 2.99, 2 at 3.11 and 2 at 3.29 Å)"}, "shortest_distances_of_other_pairs_Å": {"Ca–Ca": 3.57}, "lowest_mixture_of_other_formulas": [{"formula": "Ca4As3", "space_group": "Pbam", "share_of_atoms": 0.4, "formation_energy_eV_per_atom": -1.372, "structure_is_from": "the Materials Project"}, {"formula": "CaRu2As2", "space_group": "I4/mmm", "share_of_atoms": 0.286, "formation_energy_eV_per_atom": -0.736, "structure_is_from": "the Materials Project"}, {"formula": "Ru", "share_of_atoms": 0.171}, {"formula": "C", "share_of_atoms": 0.143}], "energy_above_that_mixture_meV_per_atom": 44}, "structure": {"cell": {"a": 11.187, "b": 4.013, "c": 6.941, "beta": 124.53}, "sites": [["Ca", "4i", 0.4403, 0, 0.7006], ["Ru", "4i", 0.1863, 0, 0.0715], ["C", "2a", 0, 0, 0], ["As", "4i", 0.1766, 0, 0.7107]], "relaxed_in": "r²SCAN", "before_relaxation": {"source": "a calculated one from the Alexandria database", "space_group": "C2/m", "cell": {"a": 11.257, "b": 4.058, "c": 6.982, "beta": 124.97}, "sites": [["Ca", "4i", 0.4408, 0, 0.7032], ["Ru", "4i", 0.1875, 0, 0.0733], ["C", "2a", 0, 0, 0], ["As", "4i", 0.1742, 0, 0.7079]]}}, "notes_on_the_results": {"notes": ["Through its 2 C and 5 As, Ca shares faces with 3 Ca, edges with 5 Ca and 6 Ru, and corners with 6 Ca and 7 Ru. Through its 1 C and 3 As, Ru shares edges with 6 Ca and 2 Ru, and corners with 7 Ca and 3 Ru (Ru–C/As–Ru 110 to 180°).", "The formation energy is relative to fcc Ca, hcp Ru, graphite and black As (not its usual form).", "No lower state came from starting with parallel or opposed spins."]}, "run_times": {"relaxation_and_ground_state": ["The learned potential PET-MAD, first guess at the structure, which DFT may not use (7 atoms): 16 s on 4 vCPUs (AMD EPYC).", "r²SCAN single point, 8 runs (7 atoms): from 8 s (72 k-points, spin-polarised) to 26 s (672 k-points) on 4 vCPUs (AMD EPYC), summing to 2.2 min.", "r²SCAN single point, 4 runs (14 atoms, spin-polarised, light settings): from 6 s (120 k-points) to 10 s (150 k-points) on 16 vCPUs (AMD EPYC), summing to 34 s.", "r²SCAN relaxation (7 atoms, 288 k-points, 6 steps): 11 s on 16 vCPUs (AMD EPYC).", "r²SCAN single point with band energies (7 atoms, 360 k-points, bands at 418 k-points): 12 s on 16 vCPUs (AMD EPYC).", "Together these used 25 vCPU-minutes."]}}